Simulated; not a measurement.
{"formula": "Ca10(PO4)6Se", "space_group": "P-3", "property": "phonon spectrum", "method": {"name": "harmonic phonons by finite displacements in r²SCAN", "program": "The DFT code for the forces and phonopy 4.13 for the interpolation, with our own scripts for the force constants and sums", "known_error": "In our tests of r²SCAN on insulators without moments, the highest optical frequency at Γ, without any longitudinal shift, was typically 1.3% from the measured one (91 crystals) and the entropy at 298 K 1.2% (62), with nine in ten within about 6 and 4%, but one soft polar mode was 30% too low."}, "notes": ["The force constants are from frozen waves at 4 distinct wavevectors, on a superlattice that is at least 13 Å across.", "The LO–TO splitting is from Born charges and ε∞ found by perturbation theory with r²SCAN.", "The optical frequencies at Γ are without the shift of the longitudinal modes.", "The sums over the modes are given whether or not the crystal survives to each temperature, and leave out anharmonicity and thermal expansion.", "An instability between the calculated wavevectors could be missed, as could a weak one to a uniform strain.", "The Debye temperature is that of a Debye spectrum with the same mean frequency, and can lie far from the usual one, which rests on the sound waves.", "Wavevectors q are in the reciprocal axes of the conventional cell.", "The remaining notes are on the crystal's structure and ground state.", "The gap in r²SCAN is typically 20 to 30% too narrow, by our tests."], "caution": "Some of these results are doubtful; see the notes after them.", "values": {"has_imaginary_modes": false, "highest_frequency_cm-1": 1140, "optical_frequencies_at_gamma_cm-1": [61, 61, 72, 72, 88, 102, 102, 110, 112, 112, 125, 135, 138, 141, 141, 144, 144, 147, 147, 150, 151, 162, 164, 164, 168, 168, 175, 175, 177, 187, 187, 194, 200, 200, 203, 204, 204, 213, 214, 214, 220, 223, 241, 243, 243, 243, 244, 244, 251, 251, 257, 261, 261, 262, 269, 269, 272, 272, 284, 284, 289, 290, 300, 300, 314, 326, 427, 431, 431, 435, 435, 445, 445, 446, 450, 450, 455, 476, 554, 554, 557, 568, 568, 570, 571, 571, 581, 583, 583, 587, 591, 591, 601, 601, 606, 607, 946, 950, 950, 950, 950, 950, 1012, 1012, 1012, 1012, 1013, 1024, 1024, 1033, 1035, 1051, 1051, 1061, 1061, 1062, 1066, 1066, 1071, 1128], "highest_longitudinal_frequency_at_gamma_cm-1": 1140, "frequencies_at_zone_boundary_cm-1": {"M": [43, 52, 62, 65, 71, 79, 84, 94, 101, 113, 114, 120, 121, 122, 125, 130, 135, 136, 144, 148, 148, 150, 154, 156, 159, 159, 164, 167, 169, 172, 175, 178, 181, 181, 187, 194, 196, 199, 202, 206, 209, 216, 220, 222, 226, 228, 232, 234, 239, 244, 250, 252, 259, 260, 263, 265, 267, 270, 273, 276, 279, 282, 287, 293, 300, 324, 328, 329, 329, 428, 429, 430, 438, 439, 440, 443, 449, 450, 456, 460, 467, 555, 556, 556, 568, 569, 571, 573, 575, 581, 583, 585, 586, 591, 600, 603, 604, 606, 608, 946, 946, 949, 950, 952, 952, 1010, 1011, 1016, 1018, 1023, 1025, 1028, 1033, 1038, 1042, 1053, 1061, 1062, 1063, 1066, 1099, 1107, 1124], "L": [47, 82, 86, 89, 94, 98, 104, 105, 108, 112, 113, 120, 121, 123, 132, 136, 137, 141, 143, 145, 153, 154, 154, 155, 158, 158, 161, 165, 168, 173, 176, 178, 184, 186, 189, 193, 197, 199, 205, 207, 212, 216, 219, 224, 228, 232, 232, 238, 243, 246, 251, 252, 255, 261, 262, 267, 268, 269, 274, 280, 281, 283, 288, 293, 295, 296, 301, 308, 324, 431, 432, 437, 438, 441, 443, 448, 450, 450, 453, 461, 462, 558, 558, 558, 563, 566, 568, 575, 580, 583, 586, 586, 586, 591, 597, 599, 600, 606, 608, 947, 947, 950, 951, 952, 952, 1006, 1009, 1016, 1016, 1021, 1024, 1026, 1033, 1039, 1039, 1043, 1047, 1074, 1075, 1087, 1090, 1110, 1120], "A": [71, 71, 81, 81, 95, 95, 97, 100, 100, 108, 116, 116, 125, 136, 136, 138, 139, 139, 153, 153, 153, 157, 157, 158, 166, 167, 168, 168, 169, 169, 175, 177, 184, 190, 190, 196, 196, 200, 200, 209, 212, 218, 218, 220, 220, 226, 226, 233, 238, 244, 244, 253, 253, 255, 257, 257, 263, 263, 274, 279, 279, 284, 288, 294, 294, 306, 306, 307, 348, 432, 432, 433, 433, 445, 446, 449, 449, 450, 450, 455, 464, 559, 559, 560, 560, 568, 572, 572, 582, 583, 583, 589, 592, 592, 593, 597, 597, 605, 613, 948, 949, 949, 951, 951, 952, 1008, 1008, 1014, 1014, 1016, 1021, 1021, 1034, 1035, 1035, 1062, 1071, 1071, 1080, 1084, 1084, 1088, 1129]}, "dispersion_cm-1": {"(ζ, 0, 0)": {"ζ = 0": [0, 0, 0, 61, 72, 72, 75, 88, 102, 109, 110, 112, 112, 125, 135, 138, 141, 141, 144, 147, 147, "…", 1065, 1066, 1071, 1114, 1128], "ζ = 1/4*": [35, 36, 50, 66, 68, 73, 81, 90, 99, 101, 111, 115, 121, 128, 129, "…", 1065, 1067, 1086, 1112, 1126], "ζ = 1/2": [43, 52, 62, 65, 71, 79, 84, 94, 101, 113, 114, 120, 121, 122, 125, "…", 1063, 1066, 1099, 1107, 1124]}, "(ζ, ζ, 0)": {"ζ = 0": [0, 0, 0, 61, 72, 72, 75, 88, 102, 109, 110, 112, 112, 125, 135, 138, 141, 141, 144, 147, 147, "…", 1065, 1066, 1071, 1114, 1128], "ζ = 1/3*": [31, 53, 73, 73, 78, 78, 88, 89, 89, 111, 115, 115, 120, 128, 129, 129, 142, 142, 143, 146, 146, 151, "…", 1060, 1062, 1062, 1064, 1101, 1116, 1116], "ζ = 1/2": [43, 52, 62, 65, 71, 79, 84, 94, 101, 113, 114, 120, 121, 122, 125, "…", 1063, 1066, 1099, 1107, 1124]}, "(0, 0, ζ)": {"ζ = 0": [0, 0, 0, 61, 61, 72, 72, 88, 102, 102, 110, 112, 112, 128, 138, 139, 141, 141, 144, 144, 147, 147, 150, 152, "…", 1062, 1066, 1066, 1071, 1091, 1140], "ζ = 1/4*": [45, 45, 67, 67, 80, 80, 83, 95, 110, 110, 114, 121, 121, 132, 135, 135, 135, 139, 139, 146, 149, 149, 157, "…", 1065, 1065, 1075, 1077, 1077, 1090, 1135], "ζ = 1/2": [71, 71, 81, 81, 95, 95, 97, 100, 100, 108, 116, 116, 125, 136, 136, 138, 139, 139, 153, 153, 153, 157, 157, 158, "…", 1071, 1071, 1080, 1084, 1084, 1088, 1129]}}, "density_of_states": {"bin_width_cm-1": 100, "percent_of_modes": [6, 24, 22, 3, 10, 12, 3, 0, 0, 5, 13, 2]}, "mean_frequency_cm-1": 436, "mean_frequency_by_element_cm-1": {"Ca": 206, "P": 644, "O": 493, "Se": 134}, "debye_temperature_of_the_mean_frequency_K": 837, "widest_gap_cm-1": 333, "branch_groups": [{"branches": 69, "range_cm-1": [0, 354], "kinetic_energy_percent": {"O": 44, "Ca": 43}}, {"branches": 12, "range_cm-1": [427, 476], "kinetic_energy_percent": {"O": 96}}, {"branches": 18, "range_cm-1": [553, 613], "kinetic_energy_percent": {"O": 77, "P": 21}}, {"branches": 6, "range_cm-1": [946, 952], "kinetic_energy_percent": {"O": 98}}, {"branches": 18, "range_cm-1": [1003, 1140], "kinetic_energy_percent": {"O": 58, "P": 42}}], "zero_point_energy_meV_per_atom": 81.1, "vibrational_free_energy_meV_per_atom": {"50 K": 81, "100 K": 79, "200 K": 70, "298 K": 54, "600 K": -28, "1000 K": -191}, "vibrational_entropy_J_per_K_mol_atoms": {"50 K": 1.2, "100 K": 4.9, "200 K": 12.6, "298 K": 18.9, "600 K": 32.8, "1000 K": 44.6}, "isochoric_heat_capacity_J_per_K_mol_atoms": {"50 K": 2.9, "100 K": 8.0, "200 K": 14.1, "298 K": 17.4, "600 K": 22.1, "1000 K": 23.8}, "isochoric_specific_heat_at_298_K_J_per_g_K": 0.681, "mean_on_site_force_constant_N_per_m": {"Ca": 119, "P": 1021, "O": 327, "Se": 96}, "rms_displacement_along_one_axis_at_298_K_Å": null, "rms_displacement_along_one_axis_at_0_K_Å": null, "rms_displacement_by_axis_at_298_K_Å": null}, "structure": {"cell": {"a": 9.497, "c": 6.827}, "sites": [["Ca", "2d", "1/3", "2/3", 0.0124], ["Ca", "2d", "1/3", "2/3", 0.5204], ["Ca", "6g", 0.0128, 0.2626, 0.7496], ["P", "6g", 0.029, 0.4002, 0.2511], ["O", "6g", 0.0704, 0.3069, 0.4043], ["O", "6g", 0.0993, 0.3902, 0.0525], ["O", "6g", 0.1159, 0.5838, 0.302], ["O", "6g", 0.1569, 0.6734, 0.7551], ["Se", "1a", 0, 0, 0]], "relaxed_in": "r²SCAN", "starting_structure": "a measured one from the Crystallography Open Database"}, "ground_state": {"method": "r²SCAN", "program": "dft", "energy_above_hull_meV_per_atom": 0, "magnetic_order": "none"}, "notes_on_the_results": {"notes": ["No mode is imaginary at the wavevectors that were calculated. Between them the interpolation dips to 19i cm⁻¹ in a few modes, which is probably its own error. Calculated directly at q = (1/3, 1/3, 1/6), where it gave 18i, the lowest mode is 16 cm⁻¹.", "The zone's boundary is listed only where a wave doubles the cell. The softest mode there has 47% of its kinetic energy on O and 45% on Ca. O moves furthest.", "The displacements are unsettled and may be far off, and the sums at 50 to 200 K are less sure than the rest, since they rest on the longest waves, which the interpolation makes too soft.", "The dispersion's lines are in the reciprocal axes of the conventional cell, and run from Γ up to the wave that doubles the primitive cell. A point with * is interpolated, which is least sure for the lowest branches, and can make a real mode imaginary. At ζ = 0 the longitudinal modes have their shift for that direction. Here the interpolation may well make the lowest modes too soft. Only the lowest and the highest modes are listed, and … stands for the rest."]}, "run_times": {"this_property": ["r²SCAN single point, 2 runs (41 atoms, 24 k-points): 33 to 41 s each on 4 vCPUs (AMD EPYC).", "r²SCAN single point, 210 runs: from 16 s (41 atoms, 24 k-points) to 3.5 min (246 atoms, 4 k-points) on 16 vCPUs (AMD EPYC), summing to 2.5 h.", "r²SCAN DFPT permittivity and Born charges with their ground state (41 atoms, 24 k-points, further k-points of its own for the field's response): 40 s on 16 vCPUs (AMD EPYC).", "phonopy, phonon spectrum and thermal properties from given force constants (41 atoms): 66 s on 4 vCPUs (Intel Xeon).", "phonopy, phonon density of states from given force constants (41 atoms): 22 s on 4 vCPUs (Intel Xeon).", "phonopy, phonon dispersion from given force constants (41 atoms): 2 s on 4 vCPUs (Intel Xeon).", "Together these used 40 vCPU-hours."]}}